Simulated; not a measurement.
{"formula": "Bi2NiCoO6", "space_group": "P2_1/c", "property": "surface energy and work function", "of": {"face": "(0 0 1)", "terminations": ["2 O, with NiCo at 0.33 Å beneath it as cut", "Bi2O2, with 2 O at 1.56 Å beneath it as cut"]}, "method": {"name": "r²SCAN on a slab", "program": "dft", "known_error": "In our r²SCAN tests on four faces of Fe and Ni, work functions were 0.25 to 1.0 eV too low, and Fe's mean surface energy matched measurement; other magnets' are untested."}, "notes": ["The slab was started in the crystal's magnetic order, and no other was tried at the face.", "The surface stress is rough: in our test on one face of a metal, it went from 0.8 to 1.9 N/m with the mesh and the thickness.", "The moments are sizes, for each element's outermost atoms, however deep those lie. Each is within a sphere whose radius is about 0.4 of its atom's shortest bond, so a change in that bond at the face changes the value by that alone.", "The cut breaks 20.3 Bi–O (2.32 to 2.67 Å), 3.4 Co–O (1.90 Å) and 3.4 Ni–O (2.03 Å) bonds per nm², for the two new faces together.", "The slab's two sides differ, so its energy and stress are their means, and any pair of numbers is in the order of the terminations.", "In r²SCAN+U (U = 2.4 eV on Ni and 2.3 eV on Co) the crystal is a metal. Here it's relaxed and cut without the U, which our slabs keep only for closed shells, or for magnets with a clear gap. The slab's d or f electrons may still have settled in other orbitals than the crystal's, which isn't checked directly.", "The slab's atoms weren't shaken in DFT, so any distortion that orders the orbitals at the face may have been missed. In our tests with a U on six faces whose ions have a choice of orbitals, shaking lowered two surface energies, by 12 and 23%.", "The slab is bare and stoichiometric. A learned potential (PET-OMat) chose its cut and starting positions, from which r²SCAN relaxed it, with its middle held. A reconstruction may have been missed, and no other thickness was tried.", "The values leave out spin–orbit coupling.", "The remaining notes are on the crystal's structure and ground state.", "Without a U, r²SCAN can turn an insulating oxide or halide with moments into a metal.", "r²SCAN can give a metal moments that are too large, or that the real one lacks, and can choose the wrong order."], "structure": {"cell": {"a": 5.3, "b": 5.573, "c": 9.237, "beta": 124.83}, "sites": [["Bi", "4e", 0.236, 0.059, 0.7462], ["Ni", "2a", 0, 0, 0], ["Co", "2d", 0.5, 0, 0.5], ["O", "4e", 0.1631, 0.188, 0.4603], ["O", "4e", 0.2629, 0.7137, 0.4513], ["O", "4e", 0.3518, 0.0313, 0.2585]], "relaxed_in": "r²SCAN", "starting_structure": "a calculated one from the Alexandria database", "slab": {"atoms": 40, "thickness_A": 15.2, "surface_cell": {"a": 5.3, "b": 5.57, "gamma": 90.0}}}, "values": {"mean_surface_energy_J_per_m2": 0.8, "work_function_eV": [5.9, 4.2], "mean_tensile_surface_stress_averaged_over_directions_N_per_m": 1.4, "outer_atoms_move_out_from_slab_middle_A": [{"O": -0.11}, {"O": 0.02, "Bi": -0.1}], "moment_within_spheres_of_topmost_atoms_μB": [{"Ni": 1.49}, {"Ni": 1.56}], "their_moment_within_spheres_in_the_crystal_μB": [{"Ni": 1.52}, {"Ni": 1.52}]}, "ground_state": {"method": "r²SCAN", "program": "dft", "energy_above_hull_meV_per_atom": 50, "magnetic_order": "ferromagnetic"}, "run_times": {"this_property": ["The learned potential PET-OMat, first guess at the structure, which DFT may not use (20 atoms): 10 s on 4 vCPUs (AMD EPYC).", "The learned potential PET-OMat, screening and relaxations of candidate slabs, 3 runs (at most 96 atoms): from 97 s (1 face) to 4.6 min (14 faces) on 16 vCPUs (AMD EPYC), summing to 8.1 min.", "r²SCAN relaxation in a fixed cell, 3 runs (40 atoms, spin-polarised, cell with vacuum): from 1.8 min (35 k-points, 7 steps) to 2.4 min (35 k-points, 10 steps) on 16 vCPUs (AMD EPYC), summing to 6.4 min.", "r²SCAN single point, 6 runs (spin-polarised): from 53 s (20 atoms, 990 k-points) to 5.7 min (20 atoms, 1,040 k-points) on 16 vCPUs, summing to 15 min.", "r²SCAN single point with band energies, 2 runs (40 atoms, spin-polarised, cell with vacuum): 3.1 min (88 k-points, bands at 29 k-points) and 13 min (80 k-points, bands at 22 k-points) on 16 vCPUs.", "Together these used 12 vCPU-hours.", "These runs were for 3 cuts of its faces together."]}}